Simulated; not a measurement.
{"formula": "BaGe2", "space_group": "I4_1/amd", "property": "the band gap in LAK, TASK, mTASK or HLE17, semilocal stand-ins for a hybrid", "method": {"name": "a meta-GGA made for gaps, starting from the crystal as relaxed in r²SCAN", "program": "VASP 6.6.1", "settings": {"functional": "TASK"}, "run_in": "TASK", "in_general": "Each meta-GGA is self-consistent on the ground state's structure and magnetic order, without spin–orbit coupling. In our tests against measured gaps, mean errors for s–p semiconductors and wide-gap insulators were: TASK +0.1 and −0.5 eV, mTASK +0.4 and +0.5, LAK −0.2 and −2.4, HLE17 −0.3 and −1.7, and r²SCAN −0.6 and −2.5. All were low for oxides with empty d shells, and TASK averaged −0.7 in oxides and fluorides. VASP gives the levels, and our own scripts find the band edges. Any check in GPAW calls Libxc through a wrapper of our own for LAK and HLE17, and makes some of its PAW files afresh."}, "structure": {"origin_choice": 2, "cell": {"a": 4.793, "c": 14.722}, "sites": [["Ba", "4a", 0, 0.75, 0.125], ["Ge", "8e", 0, 0.25, 0.292]], "relaxed_in": "r²SCAN", "starting_structure": "a measured one from the Crystallography Open Database"}, "values": {"band_gap_in_TASK_in_eV": 0, "excess_of_the_least_direct_gap_over_the_band_gap_in_TASK_in_eV": null}, "notes_on_the_results": {"notes": ["Band gap in TASK, by VASP, on the structure that r²SCAN gave: none, as the valence and conduction bands overlap, by at least 0.64 eV.", "Band gap in r²SCAN itself, by our DFT code in the ground state: none, as the valence and conduction bands overlap, by at least 0.63 eV."]}, "run_times": {"this_calculation": ["VASP, TASK ground state and band-edge search (6 atoms, 147 k-points): 3.1 min on 16 vCPUs (Intel Xeon)."]}}